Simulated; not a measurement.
{"series": "The ions of IrH₃₋ₙClₙ, in the gas", "what_changes": "the number of H ligands that Cl replaces, n", "about": "These values are gathered from the members' own records, and the series may have further members that aren't given here. A pair of members is compared in the methods that have both. The methods disagree on it if two put it in opposite orders, each by more than any stated margin, and it's otherwise too close to tell if one is within that margin. Signs are counted likewise. A percentage is null where the mean size is within the margin. Agreement between methods doesn't show that they're right.", "quantities": [{"quantity": "the vertical ionisation energy, in eV", "methods_and_checks": ["Single points in PySCF, in a triple-zeta basis with diffuse functions (quadruple zeta for CCSD(T)), on ωB97X-D3(BJ) structures, with a shared spin–orbit shift and, unless the value is vertical, zero-point energy. A member may never have been made. The check that follows covers only the members that are marked as within it. On 24 measured vertical ionisation energies of transition metals' compounds (d⁰ and d¹⁰ halides and oxides, metallocenes and two carbonyls), ωB97M-V is off by a mean of 0.22 eV (2.3%), which passes the limit of 5% that was set beforehand, as do its trends."], "members": [{"member": "IrH3", "note": "The spin–orbit shift, which is only rough for a transition metal's ions, is 0.41 eV for this value.", "ωB97M-V": 8.89, "PBE0-D3(BJ)": 8.93, "r²SCAN-D4": 8.95, "B2GP-PLYP-D3(BJ)": 9.0, "CCSD(T)": 9.03}, {"member": "IrH2Cl", "ωB97M-V": 9.2, "PBE0-D3(BJ)": 9.11, "r²SCAN-D4": 9.0, "B2GP-PLYP-D3(BJ)": 9.17, "CCSD(T)": 9.2}, {"member": "IrHCl2", "ωB97M-V": 9.8, "PBE0-D3(BJ)": 9.59, "r²SCAN-D4": 9.48, "B2GP-PLYP-D3(BJ)": 9.66, "CCSD(T)": 9.77}, {"member": "IrCl3", "ωB97M-V": 9.9, "PBE0-D3(BJ)": 9.67, "r²SCAN-D4": 9.42, "B2GP-PLYP-D3(BJ)": 9.62, "CCSD(T)": 9.77}], "agreement": {"margin": 0.05, "all methods": {"on_each_member's_sign": {"agree": 4, "disagree": 0}, "on_each_pair's_order": {"agree": 4, "disagree": 1, "too_close_to_tell": 1}}, "PBE0-D3(BJ) against ωB97M-V": {"on_each_member's_sign": {"agree": 4, "disagree": 0}, "on_each_pair's_order": {"agree": 6, "disagree": 0}, "mean_difference": -0.123, "mean_absolute_difference_as_percent_of_the_mean_size": 1.5, "mean_absolute_difference_in_changes_between_members_as_percent_of_their_mean_size": 25.6}, "r²SCAN-D4 against ωB97M-V": {"on_each_member's_sign": {"agree": 4, "disagree": 0}, "on_each_pair's_order": {"agree": 4, "disagree": 1, "too_close_to_tell": 1}, "mean_difference": -0.235, "mean_absolute_difference_as_percent_of_the_mean_size": 2.8, "mean_absolute_difference_in_changes_between_members_as_percent_of_their_mean_size": 47.9}, "B2GP-PLYP-D3(BJ) against ωB97M-V": {"on_each_member's_sign": {"agree": 4, "disagree": 0}, "on_each_pair's_order": {"agree": 5, "disagree": 0, "too_close_to_tell": 1}, "mean_difference": -0.085, "mean_absolute_difference_as_percent_of_the_mean_size": 1.5, "mean_absolute_difference_in_changes_between_members_as_percent_of_their_mean_size": 35.3}, "CCSD(T) against ωB97M-V": {"on_each_member's_sign": {"agree": 4, "disagree": 0}, "on_each_pair's_order": {"agree": 5, "disagree": 0, "too_close_to_tell": 1}, "mean_difference": -0.005, "mean_absolute_difference_as_percent_of_the_mean_size": 0.8, "mean_absolute_difference_in_changes_between_members_as_percent_of_their_mean_size": 23.1}}}, {"quantity": "the adiabatic ionisation energy, in eV", "methods_and_checks": ["Single points in PySCF, in a triple-zeta basis with diffuse functions (quadruple zeta for CCSD(T)), on ωB97X-D3(BJ) structures, with a shared spin–orbit shift and, unless the value is vertical, zero-point energy. A member may never have been made. Each ion has the lowest form that any start reached. Other isomers weren't searched for, and may lie lower. The check that follows covers only the members that are marked as within it. On 23 measured adiabatic ionisation energies of transition metals' compounds (small oxides, carbonyls, Cp compounds and three monofluorides), ωB97M-V is off by a mean of 0.22 eV (2.9%), which passes the limit of 5% that was set beforehand, as do its trends."], "members": [{"member": "IrH3", "ωB97M-V": 8.84, "PBE0-D3(BJ)": 8.86, "r²SCAN-D4": 8.9, "B2GP-PLYP-D3(BJ)": 8.92, "CCSD(T)": 8.94}, {"member": "IrH2Cl", "ωB97M-V": 9.11, "PBE0-D3(BJ)": 9.01, "r²SCAN-D4": 8.96, "B2GP-PLYP-D3(BJ)": 9.06, "CCSD(T)": 9.11}, {"member": "IrHCl2", "ωB97M-V": 9.76, "PBE0-D3(BJ)": 9.54, "r²SCAN-D4": 9.45, "B2GP-PLYP-D3(BJ)": 9.62, "CCSD(T)": 9.73}, {"member": "IrCl3", "note": "The quartet of IrCl3⁺ lies too close to its doublet to be sure of its spin.", "ωB97M-V": 9.59, "PBE0-D3(BJ)": 9.38, "r²SCAN-D4": 9.19, "B2GP-PLYP-D3(BJ)": 9.26, "CCSD(T)": 9.43}], "agreement": {"margin": 0.05, "all methods": {"on_each_member's_sign": {"agree": 4, "disagree": 0}, "on_each_pair's_order": {"agree": 6, "disagree": 0}}, "PBE0-D3(BJ) against ωB97M-V": {"on_each_member's_sign": {"agree": 4, "disagree": 0}, "on_each_pair's_order": {"agree": 6, "disagree": 0}, "mean_difference": -0.127, "mean_absolute_difference_as_percent_of_the_mean_size": 1.5, "mean_absolute_difference_in_changes_between_members_as_percent_of_their_mean_size": 25.6}, "r²SCAN-D4 against ωB97M-V": {"on_each_member's_sign": {"agree": 4, "disagree": 0}, "on_each_pair's_order": {"agree": 6, "disagree": 0}, "mean_difference": -0.2, "mean_absolute_difference_as_percent_of_the_mean_size": 2.5, "mean_absolute_difference_in_changes_between_members_as_percent_of_their_mean_size": 47.5}, "B2GP-PLYP-D3(BJ) against ωB97M-V": {"on_each_member's_sign": {"agree": 4, "disagree": 0}, "on_each_pair's_order": {"agree": 6, "disagree": 0}, "mean_difference": -0.11, "mean_absolute_difference_as_percent_of_the_mean_size": 1.6, "mean_absolute_difference_in_changes_between_members_as_percent_of_their_mean_size": 40.7}, "CCSD(T) against ωB97M-V": {"on_each_member's_sign": {"agree": 4, "disagree": 0}, "on_each_pair's_order": {"agree": 6, "disagree": 0}, "mean_difference": -0.0225, "mean_absolute_difference_as_percent_of_the_mean_size": 0.8, "mean_absolute_difference_in_changes_between_members_as_percent_of_their_mean_size": 25.0}}}, {"quantity": "the adiabatic electron affinity, in eV", "methods_and_checks": ["Single points in PySCF, in a triple-zeta basis with diffuse functions (quadruple zeta for CCSD(T)), on ωB97X-D3(BJ) structures, with a shared spin–orbit shift and, unless the value is vertical, zero-point energy. A member may never have been made. Each ion has the lowest form that any start reached. Other isomers weren't searched for, and may lie lower. The check that follows covers only the members that are marked as within it. On 36 measured adiabatic electron affinities of transition metals' compounds (mostly oxides and carbonyls, with only two halides), ωB97M-V is off by a mean of 0.20 eV (9.8%), which passes the limit of 12% that was set beforehand, as do its trends."], "members": [{"member": "IrH3", "ωB97M-V": 0.96, "PBE0-D3(BJ)": 0.85, "r²SCAN-D4": 0.84, "B2GP-PLYP-D3(BJ)": 0.83, "CCSD(T)": 0.84}, {"member": "IrH2Cl", "ωB97M-V": 2.56, "PBE0-D3(BJ)": 2.46, "r²SCAN-D4": 2.45, "B2GP-PLYP-D3(BJ)": 2.53, "CCSD(T)": 2.54}, {"member": "IrHCl2", "ωB97M-V": 3.0, "PBE0-D3(BJ)": 2.82, "r²SCAN-D4": 2.7, "B2GP-PLYP-D3(BJ)": 2.95, "CCSD(T)": 2.97}, {"member": "IrCl3", "note": "The quartet of IrCl3⁻ lies too close to its doublet to be sure of its spin.", "ωB97M-V": 3.55, "PBE0-D3(BJ)": 3.27, "r²SCAN-D4": 3.1, "B2GP-PLYP-D3(BJ)": 3.36, "CCSD(T)": 3.46}], "agreement": {"margin": 0.05, "all methods": {"on_each_member's_sign": {"agree": 4, "disagree": 0}, "on_each_pair's_order": {"agree": 6, "disagree": 0}}, "PBE0-D3(BJ) against ωB97M-V": {"on_each_member's_sign": {"agree": 4, "disagree": 0}, "on_each_pair's_order": {"agree": 6, "disagree": 0}, "mean_difference": -0.168, "mean_absolute_difference_as_percent_of_the_mean_size": 6.7, "mean_absolute_difference_in_changes_between_members_as_percent_of_their_mean_size": 7.4}, "r²SCAN-D4 against ωB97M-V": {"on_each_member's_sign": {"agree": 4, "disagree": 0}, "on_each_pair's_order": {"agree": 6, "disagree": 0}, "mean_difference": -0.245, "mean_absolute_difference_as_percent_of_the_mean_size": 9.7, "mean_absolute_difference_in_changes_between_members_as_percent_of_their_mean_size": 14.6}, "B2GP-PLYP-D3(BJ) against ωB97M-V": {"on_each_member's_sign": {"agree": 4, "disagree": 0}, "on_each_pair's_order": {"agree": 6, "disagree": 0}, "mean_difference": -0.1, "mean_absolute_difference_as_percent_of_the_mean_size": 4.0, "mean_absolute_difference_in_changes_between_members_as_percent_of_their_mean_size": 6.8}, "CCSD(T) against ωB97M-V": {"on_each_member's_sign": {"agree": 4, "disagree": 0}, "on_each_pair's_order": {"agree": 6, "disagree": 0}, "mean_difference": -0.065, "mean_absolute_difference_as_percent_of_the_mean_size": 2.6, "mean_absolute_difference_in_changes_between_members_as_percent_of_their_mean_size": 4.4}}}, {"quantity": "the peak of the total cross section for ionisation by electrons, in Å²", "methods_and_checks": ["The binary-encounter-Bethe (BEB) model, on PySCF's Hartree–Fock orbitals with its threshold moved to DFT's ionisation energy, or on G₀W₀'s levels from ωB97X-D3(BJ). Both have core potentials beyond Ne. On 1 measured peak cross section of a transition metal's compound, BEB on Hartree–Fock's levels is off by 0.30 Å² (2.0%), but that is too few to judge."], "members": [{"member": "IrH3", "BEB on Hartree–Fock's levels": 9.14, "BEB on G₀W₀'s levels": 9.22}, {"member": "IrH2Cl", "BEB on Hartree–Fock's levels": 10.4, "BEB on G₀W₀'s levels": 11.6}, {"member": "IrHCl2", "BEB on Hartree–Fock's levels": 11.3, "BEB on G₀W₀'s levels": 13.5}, {"member": "IrCl3", "BEB on Hartree–Fock's levels": 13.4, "BEB on G₀W₀'s levels": 16.2}], "agreement": {"BEB on G₀W₀'s levels against BEB on Hartree–Fock's levels": {"on_each_member's_sign": {"agree": 4, "disagree": 0}, "on_each_pair's_order": {"agree": 6, "disagree": 0}, "mean_difference": 1.57, "mean_absolute_difference_as_percent_of_the_mean_size": 14.2, "mean_absolute_difference_in_changes_between_members_as_percent_of_their_mean_size": 67.0}}}, {"quantity": "the mean static electronic polarisability, in Å³", "methods_and_checks": ["ωB97M-V without its VV10 term, in PySCF, with all electrons in x2c-TZVPPall and diffuse functions. The polarisability is the electronic part alone, from the dipole in small static fields. The check that follows covers only the members that are marked as within it. On 16 measured polarisabilities (of hydrides, halides, three metallocenes and OsO4), ωB97M-V is off by a mean of 0.31 Å³ (3.6%), which passes the limit of 6% that was set beforehand, as do its trends."], "members": [{"member": "IrH3", "ωB97M-V": 5.72}, {"member": "IrH2Cl", "ωB97M-V": 8.02}, {"member": "IrHCl2", "ωB97M-V": 10.5}, {"member": "IrCl3", "ωB97M-V": 12.9}]}]}